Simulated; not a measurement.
{"formula": "CrPd9Cu2", "space_group": "P4/mmm", "property": "electric field gradients and quadrupole couplings", "method": {"name": "r²SCAN", "program": "our DFT code", "known_error": "In our tests on 74 crystals, none a known magnet or with a U, 83 quadrupole couplings lay typically 10% from the measured ones, but small ones can be far off, and in four salts with nearly degenerate d orbitals Fe's Mössbauer splittings were mostly 1.6 to 3 times too large."}, "notes": ["The gradients are for atoms at rest. Vzz is the tensor's principal value of largest size. A coupling is the size of eQVzz/h, for the isotope's tabulated quadrupole moment Q (Stone, IAEA, INDC(NDS)-0833, 2021). A site's number counts its element's sites in the structure's order.", "The gradients are those of the magnetic state, whose order, uneven filling of the orbitals or slight distortion can give a site a gradient or an asymmetry that the structure's symmetry forbids. Where it makes a site's atoms differ, the largest is given. An NQR line leaves out the hyperfine field of that order, which would split it.", "The remaining notes are on the crystal's structure and ground state.", "r²SCAN puts the magnetic metals Cr, Fe and Co too low in energy beside many of their compounds, so one that has been made can seem unstable, most of all where that element is among its competing phases.", "r²SCAN can give a metal moments that are too large, or that the real one lacks, and can choose the wrong order."], "caution": "Some of these results are doubtful; see the notes after them.", "structure": {"cell": {"a": 3.86, "c": 11.546}, "sites": [["Cr", "1a", 0, 0, 0], ["Pd", "1c", 0.5, 0.5, 0], ["Pd", "2e", 0, 0.5, 0.5], ["Pd", "2h", 0.5, 0.5, 0.3345], ["Pd", "4i", 0, 0.5, 0.1688], ["Cu", "2g", 0, 0, 0.3357]], "relaxed_in": "r²SCAN", "starting_structure": "a calculated one from the Alexandria database"}, "values": {"sites": {"Cr": {"Vzz_1e21_V_per_m2": 0.97, "asymmetry": 0.0, "isotope": "53Cr", "quadrupole_coupling_size_MHz": 3.51, "highest_NQR_line_MHz": 1.75}, "Pd1": {"Vzz_1e21_V_per_m2": -3.84, "asymmetry": 0.0, "isotope": "105Pd", "quadrupole_coupling_size_MHz": 61.2, "highest_NQR_line_MHz": 18.4}, "Pd2": {"Vzz_1e21_V_per_m2": 1.28, "asymmetry": 0.15, "isotope": "105Pd", "quadrupole_coupling_size_MHz": 20.4, "highest_NQR_line_MHz": 6.09}, "Pd3": {"Vzz_1e21_V_per_m2": 1.13, "asymmetry": 0.0, "isotope": "105Pd", "quadrupole_coupling_size_MHz": 18.1, "highest_NQR_line_MHz": 5.42}, "Pd4": {"Vzz_1e21_V_per_m2": -1.29, "asymmetry": 0.2, "isotope": "105Pd", "quadrupole_coupling_size_MHz": 20.5, "highest_NQR_line_MHz": 6.1}, "Cu": {"Vzz_1e21_V_per_m2": 0.12, "asymmetry": 0.0, "Vzz_axis": "along c", "isotope": "63Cu", "quadrupole_coupling_size_MHz": 0.653, "highest_NQR_line_MHz": 0.326}}}, "ground_state": {"method": "r²SCAN", "program": "our DFT code", "energy_above_hull_meV_per_atom": 9, "magnetic_order": "antiferromagnetic"}, "notes_on_the_results": {"notes": ["At Cu, a coarser mesh of k-points changes the gradient by 19%.", "By Löwdin's projections, Cu's d orbitals hold 9.77 electrons, and dxy + dx²−y² − (dxz + dyz)/2 − dz² is 0.00, with z along the axis of Vzz. These counts move charge from anions to cations, so they compare only between sites with like neighbours, and to about 0.03 electron. A positive imbalance makes Vzz more positive, but uneven p orbitals, which aren't counted, often outweigh it.", "The gradient at Pd1, Pd2, Pd3 and Pd4 is what is left of large parts that cancel. In our repeats of gradients over 0.3 × 10²¹ V/m² that passed our other checks, our DFT code's and VASP's sizes differed by over a quarter at 3 of 36 sites of Pd and 12 of 55 of Pt.", "At Cr, Pd1, Pd2, Pd3 and Pd4, a coarser mesh of k-points may change the gradient by up to a quarter, or by 0.04 × 10²¹ V/m² where it is small."]}, "run_times": {"this_property": ["Our DFT code, r²SCAN single point with electric field gradients, 2 runs (24 atoms, spin-polarised): 53 s (243 k-points) and 90 s (576 k-points) on 16 vCPUs (AMD EPYC).", "Our DFT code, r²SCAN single point (24 atoms, 243 k-points, spin-polarised): 55 s on 16 vCPUs (AMD EPYC).", "Together these used 53 vCPU-minutes."]}}